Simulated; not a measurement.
{"formula": "Sr2CaO3", "space_group": "P-3m1", "property": "infrared spectrum", "method": {"name": "r²SCAN, from the harmonic vibrations at Γ and the Born charges", "program": "dft", "known_error": "In our tests of r²SCAN on 200 measured infrared and Raman lines of 41 crystals, half of the frequencies were within 1.6% and nine in ten within 7%, soft ones worst, but no intensity was compared with a measurement."}, "notes": ["By symmetry, the optical modes are 2A1g + 2Eg, seen in Raman spectra alone; and 3A2u + 3Eu, seen in infrared spectra alone.", "Only a few kinds of bond are examined in naming a mode's motion, so it may also stretch others.", "The lines are at their harmonic, transverse frequencies. Stability away from Γ wasn't calculated. Intensities are areas, averaged over directions and for a mole of the formula as it's written. A relative one has the largest as 100, and is null where symmetry forbids the line. Brackets give the direction of the field that is absorbed. Only the main shares of the kinetic energy are given.", "The remaining notes are on the crystal's structure and ground state.", "The gap in r²SCAN is typically 20 to 30% too narrow, by our tests."], "structure": {"cell": {"a": 3.561, "c": 8.746}, "sites": [["Sr", "2d", "1/3", "2/3", 0.327], ["Ca", "1a", 0, 0, 0], ["O", "1b", 0, 0, 0.5], ["O", "2d", "1/3", "2/3", 0.8459]], "relaxed_in": "r²SCAN", "starting_structure": "a calculated one from the Open Quantum Materials Database"}, "values": {"infrared_active_lines": 6, "strongest_line_cm-1": 231, "its_intensity_km_per_mol": 2610, "total_intensity_km_per_mol": 3925, "highest_polar_longitudinal_frequency_cm-1": 505, "lines": [{"frequency_cm-1": 100, "symmetry": "Eg", "relative_intensity": null, "raman_active": true, "kinetic_energy": "Sr 97%"}, {"frequency_cm-1": 128, "symmetry": "Eu (⊥ c)", "relative_intensity": 0, "raman_active": false, "kinetic_energy": "Ca 72%, Sr 23%"}, {"frequency_cm-1": 200, "symmetry": "A1g", "relative_intensity": null, "raman_active": true, "kinetic_energy": "Sr 93%"}, {"frequency_cm-1": 223, "symmetry": "A2u (∥ c)", "relative_intensity": 36, "raman_active": false, "kinetic_energy": "O 70%, Sr 27%", "motion": "stretches Sr–O"}, {"frequency_cm-1": 231, "symmetry": "Eu (⊥ c)", "relative_intensity": 100, "raman_active": false, "kinetic_energy": "O 80%", "motion": "stretches Sr–O and Ca–O"}, {"frequency_cm-1": 268, "symmetry": "A2u (∥ c)", "relative_intensity": 15, "raman_active": false, "kinetic_energy": "Ca 69%, O 27%"}, {"frequency_cm-1": 272, "symmetry": "Eg", "relative_intensity": null, "raman_active": true, "kinetic_energy": "O 97%"}, {"frequency_cm-1": 273, "symmetry": "Eu (⊥ c)", "relative_intensity": 0, "raman_active": false, "kinetic_energy": "O 97%", "motion": "stretches Sr–O"}, {"frequency_cm-1": 460, "symmetry": "A1g", "relative_intensity": null, "raman_active": true, "kinetic_energy": "O 93%", "motion": "stretches Sr–O"}, {"frequency_cm-1": 477, "symmetry": "A2u (∥ c)", "relative_intensity": 0, "raman_active": false, "kinetic_energy": "O 85%", "motion": "stretches Sr–O"}]}, "ground_state": {"method": "r²SCAN", "program": "dft", "energy_above_hull_meV_per_atom": 25, "magnetic_order": "none"}, "notes_on_the_results": {"notes": ["The Born charges, as means over directions and each element's atoms, are 2.42 for Sr, 2.33 for Ca and −2.39 for O."]}, "run_times": {"this_property": ["r²SCAN DFPT Γ-point phonons, permittivity and Born charges with their ground state (6 atoms, 144 k-points, further k-points of its own for the field's response): 26 s on 4 vCPUs (AMD EPYC)."]}}